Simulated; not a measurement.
{"formula": "AlO(OH)", "space_group": "Pmn2_1", "property": "relaxed structure and ground state", "method": {"name": "BLYP", "program": "dft", "in_general": "The crystal is relaxed with density functional theory in a plane-wave PAW code, using BLYP, a GGA functional, with spin. DFT starts from a learned potential's guess (PET-MAD or PET-OMat) where that lies near the starting structure, and from the starting structure too where the guess goes far. A few collinear magnetic orders are tried wherever a moment survives, and the relaxation keeps the starting symmetry unless such an order lowers it. All this is at 0 K, for perfectly ordered crystals, without zero-point energy, spin–orbit coupling, a Hubbard U or long-range dispersion forces."}, "values": {"volume_Å3_per_atom": 7.54, "density_g_per_cm3": 3.3, "formation_energy_eV_per_atom": -2.331, "band_gap_eV": 5.45, "least_direct_gap_eV": 5.54, "magnetic_order": "none"}, "structure": {"cell": {"a": 2.872, "b": 4.336, "c": 4.842}, "sites": [["Al", "2a", 0, 0.2154, 0], ["O", "2a", 0, -0.0022, 0.3371], ["O", "2a", 0, 0.509, 0.637], ["H", "2a", 0, 0.3211, 0.5146]], "relaxed_in": "BLYP", "starting_structure": "a measured one from the Crystallography Open Database", "before_relaxation": {"space_group": "Pmn2_1", "cell": {"a": 2.832, "b": 4.224, "c": 4.712}, "sites": [["Al", "2a", 0, 0.2251, 0], ["O", "2a", 0, 0.0013, 0.344], ["O", "2a", 0, 0.5008, 0.647], ["H", "2a", 0, 0.3002, 0.5166]]}}, "measured": ["Measured at an unlisted temperature: a = 2.832 Å, b = 4.224 Å and c = 4.712 Å (Komatsu et al., Physics and Chemistry of Minerals 38, 727, 2011; COD 1544547). That crystal was made under high pressure. The relaxed volume is 7.0% larger. In the measured cell, the relaxed fractional coordinates put every atom within 0.09 Å of its measured place."], "notes_on_the_results": {"notes": ["Relaxed AlO(OH): space group Pmn2_1, 8 atoms in the primitive cell, 7.54 Å³ per atom, 3.30 g/cm³", "Neighbours: Al has 6 O at 1.88 to 2.17 Å [AlO₆ octahedron, uneven bonds, angles 83 to 100°]. O1 has 1 H at 1.64 Å on another atom and 3 Al (2 at 1.88 and 1 at 1.89 Å). O2 has 1 H at 1.01 Å and 3 Al (2 at 1.98 and 1 at 2.17 Å). H has 1 O at 1.01 Å, and faces 1 O at 1.64 Å (O–H···O 175°). The shortest Al–Al distance is 2.87 Å.", "Formation energy: −2.331 eV per atom, from fcc Al (space group Fm-3m), O₂ molecules and H₂ molecules.", "Magnetism: no moments survive from a start with parallel spins.", "Band gap (BLYP): 5.45 eV, indirect, from the zone-boundary point k = (0, 0.5, 0) to Γ. The least direct gap is 5.54 eV, at Γ. Here k is in the reciprocal axes of the conventional cell."]}, "run_times": {"this_calculation": ["BLYP single point, 2 runs (8 atoms): 4 s (144 k-points, spin-polarised) and 5 s (616 k-points) on 4 vCPUs (AMD EPYC).", "BLYP relaxation (8 atoms, 144 k-points, 8 steps): 5 s on 4 vCPUs (AMD EPYC).", "BLYP single point with band energies, 2 runs (8 atoms, 144 k-points): 4 s (bands at 15 k-points) and 7 s (bands at 177 k-points) on 4 vCPUs (AMD EPYC).", "Together these used 1.7 vCPU-minutes."]}}